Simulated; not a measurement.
{"formula": "Ta6V5Ru", "space_group": "Immm", "property": "magnetic moments under pressure", "method": {"name": "r²SCAN, from cells of slightly less and more volume with the shape and atoms relaxed, at 0 K", "program": "dft", "known_error": "In our tests of r²SCAN on three strongly magnetic metals, the net moment's fall with pressure was within 12% of the measured one in two of them, but three times too small in YFe₂, and in 29 crystals whose d ln m/d ln V was 1 or more, another meta-GGA found no magnetic order in half, and typically differed by a factor of two in the rest."}, "notes": ["The values leave out spin–orbit coupling.", "The remaining notes are on the crystal's structure and ground state.", "r²SCAN can give a metal moments that are too large, or that the real one lacks, and can choose the wrong order."], "structure": {"cell": {"a": 4.473, "b": 6.337, "c": 13.378}, "sites": [["Ta", "4g", 0, 0.2501, 0], ["Ta", "8l", 0, 0.2504, 0.3341], ["V", "2b", 0, 0.5, 0.5], ["V", "4i", 0, 0, 0.1656], ["V", "4j", 0.5, 0, 0.3312], ["Ru", "2c", 0.5, 0.5, 0]], "relaxed_in": "r²SCAN", "starting_structure": "a calculated one from the Alexandria database"}, "values": {"log_moment_slope_with_log_volume": 5.56, "hydrostatic_bulk_modulus_GPa": 185}, "ground_state": {"method": "r²SCAN", "program": "dft", "energy_above_hull_meV_per_atom": 73, "magnetic_order": "ferrimagnetic", "kind_of_order_is_decided_in_this_method": false}, "notes_on_the_results": {"notes": ["With 2% less and more volume (steps of 0.02 in ln V), and the shape and atoms relaxed, in the same magnetic order, the pressure changes by +3.87 and −3.53 GPa, which is a bulk modulus of 185 GPa. Each 1% of volume changes a by 0.31%, b by 0.36% and c by 0.33%.", "The integral of the spin density's size, which is 0.55 μB per atom, changes by −10.96% when squeezed and by +11.28% when stretched, so d ln m/d ln V is 5.56. The net moment changes by −0.051 and +0.101 μB per formula unit."]}, "run_times": {"this_property": ["r²SCAN relaxation in a fixed cell, 6 runs (12 atoms, 480 k-points, spin-polarised): from 52 s (2 steps) to 94 s (3 steps) on 16 vCPUs (Intel Xeon), summing to 7.2 min."]}}